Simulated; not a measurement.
{"formula": "Cs3As5O9", "space_group": "P31m", "property": "piezoelectric response", "method": {"name": "r²SCAN, from the Berry phases and stresses of strained cells, the Born charges and the vibrations at Γ, at 0 K", "program": "dft", "known_error": "In our tests of r²SCAN on three crystals like wurtzite, d₃₃ was 2 to 20% from the measured one, and a soft crystal's coefficients, or those whose electrons' and atoms' parts largely cancel, can be much further off."}, "notes": ["The remaining notes are on the crystal's structure and ground state.", "The gap in r²SCAN is typically 20 to 30% too narrow, by our tests."], "values": {"largest_longitudinal_e_C_per_m2": null, "largest_longitudinal_d_pC_per_N": null, "largest_shear_d_pC_per_N": null, "size_of_hydrostatic_d_pC_per_N": null, "largest_longitudinal_g_mV_m_per_N": null, "largest_thickness_coupling_k2_percent": null, "largest_shear_thickness_coupling_k2_percent": null, "largest_clamped_film_e31f_C_per_m2": null, "largest_harvesting_figure_GPa": null, "e_C_per_m2": null, "d_pC_per_N": null}, "structure": {"cell": {"a": 8.586, "c": 6.039}, "sites": [["Cs", "3c", 0.3703, 0, 0], ["As", "2b", "1/3", "2/3", 0.473], ["As", "3c", 0.7385, 0, 0.5046], ["O", "3c", 0.6822, 0, 0.2386], ["O", "6d", 0.1839, 0.7123, 0.629]], "relaxed_in": "r²SCAN", "starting_structure": "a measured one from the Crystallography Open Database"}, "ground_state": {"method": "r²SCAN", "program": "dft", "energy_above_hull_meV_per_atom": 0, "magnetic_order": "none"}, "notes_on_the_results": {"notes": ["No reliable coefficients were found. A vibration at Γ is imaginary, at 34i cm⁻¹, so in r²SCAN the crystal would distort, unless zero-point motion or heat holds it. The response to a strain is given only at a minimum. That vibration's kinetic energy is 84% O. Moving the atoms along the vibration at 34i cm⁻¹ would lower the space group to P3."]}, "run_times": {"this_property": ["r²SCAN DFPT Γ-point phonons, permittivity and Born charges with their ground state (17 atoms, 36 k-points, further k-points of its own for the field's response): 51 s on 16 vCPUs (AMD EPYC)."]}}